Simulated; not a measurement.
{"formula": "VIr", "space_group": "P4/mmm", "property": "plasma frequency and Fermi velocity", "method": {"name": "r²SCAN", "program": "The DFT code and BoltzTraP2 26.3.1", "known_error": "In our tests on 28 metals, its plasma frequencies missed the measured ones by 13% in the median and were mostly too high, most of all in the magnets Fe and FeSn, at 1.7 and 2.6 times the measured."}, "notes": ["BoltzTraP2 interpolated the bands from 774 irreducible k-points. The sums over the Fermi surface are at 300 K, without spin–orbit coupling, averaged over magnetic domains. The plasma frequency is Drude's, unscreened. All electrons are taken to have one mean free path λ, which isn't calculated. Correlations that make electrons heavier are left out.", "These are the figures of the magnetic order that is given, and can change much with that order.", "The remaining notes are on the crystal's structure and ground state.", "A real form can lie above another if it is made at high pressure or temperature. DFT can also misrank two forms, as r²SCAN puts rutile above anatase, and hcp Co above bcc.", "r²SCAN can give a metal moments that are too large, or that the real one lacks, and can choose the wrong order."], "caution": "The crystal's structure or ground state is in some doubt; see the notes after the results.", "structure": {"cell": {"a": 2.751, "c": 3.629}, "sites": [["V", "1a", 0, 0, 0], ["Ir", "1d", 0.5, 0.5, 0.5]], "relaxed_in": "r²SCAN", "starting_structure": "a calculated one from the Materials Project"}, "values": {"plasma_frequency_eV": 5.13, "rms_fermi_velocity_1e5_m_per_s": 4.23, "resistivity_times_mean_free_path_1e-16_ohm_m2": 8.62, "lowest_plasma_frequency_eV": 4.69, "highest_plasma_frequency_eV": 5.92, "resistivity_times_mean_free_path_along_best_axis_1e-16_ohm_m2": 6.95, "resistivity_times_mean_free_path_along_worst_axis_1e-16_ohm_m2": 9.79}, "ground_state": {"method": "r²SCAN", "program": "dft", "energy_above_hull_meV_per_atom": 42, "magnetic_order": "antiferromagnetic"}, "notes_on_the_results": {"notes": ["The plasma frequency is 4.69 eV in the ab plane and 5.92 along c, with a root mean square of 5.13.", "The resistivity times λ is 9.79 × 10⁻¹⁶ Ω m² in the ab plane and 6.95 along c, with a harmonic mean of 8.62.", "The remaining notes are on the crystal's structure and ground state.", "The crystal lies 42 meV per atom above another structure of this formula, a measured one (COD 2310206) in space group Cmmm.", "In its magnetic order, a distortion shifts atoms by up to 0.02 Å, which is averaged out in the structure that is given."]}, "run_times": {"this_property": ["r²SCAN single point with band energies, 6 runs (8 atoms, 1,872 k-points, spin-polarised): from 25 s (bands at 320 k-points) to 53 s (bands at 387 k-points) on 16 vCPUs, summing to 3.8 min.", "BoltzTraP2, band interpolation and Boltzmann transport, 3 runs (8 atoms, 20 bands): from 11 s (125 irreducible k-points) to 21 s (774 irreducible k-points) on 4 vCPUs (AMD EPYC), summing to 45 s.", "Together these used 64 vCPU-minutes."]}}